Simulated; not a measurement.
{"formula": "V3Te2", "space_group": "I4/mmm", "property": "band gap", "method": {"name": "HSE06, without phonons or spin–orbit coupling", "program": "dft", "known_error": "In our tests HSE06 left no gap in two magnets that are measured to have one of about 1 eV or more."}, "notes": ["The calculation keeps the crystal's symmetry, so it could miss a gap that needs orbitals or charges to order, or atoms to pair.", "The remaining notes are on the crystal's structure and ground state.", "r²SCAN+rVV10 can give a metal moments that are too large, or that the real one lacks, and can choose the wrong order."], "values": {"band_gap_eV": 0.0}, "structure": {"cell": {"a": 3.329, "c": 17.889}, "sites": [["V", "2a", 0, 0, 0], ["V", "4e", 0, 0, 0.4266], ["Te", "4e", 0, 0, 0.1562]], "relaxed_in": "r²SCAN+rVV10", "starting_structure": "a calculated one from the Open Quantum Materials Database"}, "ground_state": {"method": "r²SCAN+rVV10", "program": "dft", "energy_above_hull_meV_per_atom": 247, "band_gap_eV": 0.0, "band_gap_with_spin_orbit_eV": 0.0, "magnetic_order": "ferrimagnetic"}, "notes_on_the_results": {"notes": ["Neither spin has a gap at the Fermi level in HSE06.", "The moments change markedly in HSE06: one on V is 1.32 μB and has turned over, against 0.70 μB in r²SCAN+rVV10."]}, "run_times": {"this_property": ["HSE06 single point with band energies (10 atoms, 100 k-points, bands at 9 k-points, spin-polarised): 21 min on 16 vCPUs (AMD EPYC).", "PBEsol+U single point, 3 runs (10 atoms, 15 k-points, spin-polarised): 8 to 47 s each on 4 vCPUs (Intel Xeon), summing to 67 s.", "PBEsol+U search for the lowest filling of the orbitals (10 atoms, 15 k-points, spin-polarised, light settings): 15 s on 4 vCPUs (Intel Xeon 6975P-C).", "HSE06 single point (10 atoms, 100 k-points, spin-polarised): 4.0 min on 16 vCPUs (AMD EPYC).", "Together these used 6.8 vCPU-hours."]}}